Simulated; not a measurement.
{"formula": "GdPaRu2", "space_group": "P4/mmm", "property": "relaxed structure and formation energy", "method": {"name": "r²SCAN", "program": "dft", "known_error": "On compounds of Pa to Cm in our tests, with or without rVV10, it missed over 50 measured formation enthalpies by 0.07 to 0.08 eV per atom and 147 volumes by 2.2% on average. Its competing phases and elements may have used any of our builds. Put on one zero, their energies agreed within 0.13 meV per atom in nine of ten, but about one magnetic run in fifty ended in another state."}, "notes": ["A learned potential took the relaxation's first steps, and DFT finished it. No distortion of lower symmetry was looked for, except any that an order of spins or orbitals brings, so the crystal may be unstable against one.", "The values with spin–orbit coupling rest on a further run, with no atom moved and the spins started along c. All the others leave it out. With Pa to Cm we haven't tested the coupling's effect on the formation energy against measurement, and it can differ much between functionals and between programs.", "The hull is built from a list of measured and predicted phases of these elements, in the same method. Most of those were relaxed by a learned potential and then loosely by DFT, which in a few left the potential's cell as it was.", "In our tests the cohesive energies of 22 transition metals missed by 0.4 eV per atom on average, and a compound carries its elements' errors in proportion.", "In our tests the cohesive energies of Th to Cm missed by up to 1 eV per atom.", "The states at the Fermi level are averaged over about 0.1 eV.", "Few compounds of Pa have been made, so a missing competing phase is likelier than usual.", "Protactinium has no stable isotope, so this crystal is radioactive.", "DFT can miss strong correlation in the 5f bands of protactinium, so the real states at the Fermi level may be quite different.", "r²SCAN can choose the wrong magnetic order in a metal."], "values": {"formation_energy_eV_per_atom": -0.441, "energy_above_hull_meV_per_atom": 39, "cohesive_energy_eV_per_atom": 6.19, "band_gap_eV": 0.0, "states_at_fermi_level_per_eV_per_atom": 0.73, "unenhanced_sommerfeld_coefficient_mJ_per_K2_per_mol_of_atoms": 1.73, "density_g_per_cm3": 12.03, "volume_Å3_per_atom": 20.37, "magnetic_order": "ferromagnetic", "kind_of_order_is_decided_in_this_method": true, "net_moment_μB_per_formula_unit": 6.99, "formation_energy_with_spin_orbit_eV_per_atom": -0.476, "band_gap_with_spin_orbit_eV": 0.0, "states_at_fermi_level_with_spin_orbit_per_eV_per_atom": 0.75, "dimensions_of_bonding": 3, "is_polar": false, "nearest_neighbours_Å": {"Pa–Ru": 2.83, "Gd–Ru": 3.14}, "neighbours": {"Gd": "8 Ru at 3.14 Å, 4 Gd at 3.42 Å and 2 Pa at 3.49 Å", "Pa": "8 Ru at 2.83 Å, 4 Pa at 3.42 Å and 2 Gd at 3.49 Å", "Ru": "4 Pa at 2.83 Å, 5 Ru (1 at 2.97 and 4 at 3.42 Å) and 4 Gd at 3.14 Å"}, "lowest_mixture_of_other_formulas": [{"formula": "Gd2PaRu2", "space_group": "C2/c", "share_of_atoms": 0.625, "formation_energy_eV_per_atom": -0.479, "structure_is_by_analogy": true}, {"formula": "PaRu2", "space_group": "I4/mmm", "share_of_atoms": 0.375, "formation_energy_eV_per_atom": -0.479, "structure_is_by_analogy": true}], "energy_above_that_mixture_meV_per_atom": 39}, "structure": {"cell": {"a": 3.415, "c": 6.985}, "sites": [["Gd", "1a", 0, 0, 0], ["Pa", "1b", 0, 0, 0.5], ["Ru", "2h", 0.5, 0.5, 0.2875]], "relaxed_in": "r²SCAN", "before_relaxation": {"source": "a calculated one from the Open Quantum Materials Database", "space_group": "P4/mmm", "cell": {"a": 3.451, "c": 6.928}, "sites": [["Gd", "1a", 0, 0, 0], ["Pa", "1b", 0, 0, 0.5], ["Ru", "2h", 0.5, 0.5, 0.2837]]}}, "notes_on_the_results": {"notes": ["The formation energy is relative to ferromagnetic hcp Gd, tetragonal Pa and hcp Ru.", "Learned potentials relaxed some other structures of this formula and put them higher, and DFT didn't calculate them. The nearest is in space group Fm-3m, and is estimated to lie about 110 meV per atom higher.", "The relaxed crystal is itself among the listed phases, one from OQMD."]}, "run_times": {"relaxation_and_ground_state": ["The learned potential PET-OMat, first guess at the structure, which DFT may not use (4 atoms): 9 s on 4 vCPUs (AMD EPYC).", "r²SCAN single point, 10 runs (spin-polarised): from 10 s (4 atoms, 128 k-points) to 29 s (8 atoms, 200 k-points, light settings) on 4 vCPUs (Intel Xeon), summing to 3.0 min.", "r²SCAN single point, 3 runs (spin-polarised): from 18 s (16 atoms, 128 k-points, light settings) to 33 s (8 atoms, 1,350 k-points) on 16 vCPUs (Intel Xeon), summing to 69 s.", "r²SCAN relaxation (4 atoms, 486 k-points, spin-polarised, 6 steps): 31 s on 4 vCPUs (Intel Xeon).", "r²SCAN relaxation, 3 runs (spin-polarised, 6 steps): from 13 s (4 atoms, 2,560 k-points) to 42 s (4 atoms, 2,700 k-points) on 16 vCPUs, summing to 79 s.", "r²SCAN single point with band energies (4 atoms, 2,700 k-points, bands at 256 k-points, spin-polarised): 17 s on 16 vCPUs (Intel Xeon).", "r²SCAN single point with density of states (4 atoms, 1,728 k-points, spin-polarised): 45 s on 4 vCPUs (Intel Xeon).", "r²SCAN+SOC single point with density of states (4 atoms, 1,728 k-points): 13 s on 16 vCPUs (AMD EPYC).", "Together these used 65 vCPU-minutes."]}}